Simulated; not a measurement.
{"formula": "Li2NbVS4", "space_group": "P-6m2", "property": "magnetic ground state among collinear orders", "method": {"name": "r²SCAN", "program": "dft", "known_error": "On insulators without a U in our tests, it told rightly whether a magnet has a net moment or is an antiferromagnet in 124 of 135, missed measured ordered moments by 0.4 μB on average, and gave an order to 9 of 22 that really have none. Its competing phases and elements may have used any of our builds. Put on one zero, their energies agreed within 0.13 meV per atom in nine of ten, but about one magnetic run in fifty ended in another state."}, "notes": ["The moments are spins alone, and a site's is that within a sphere whose radius is about 0.4 of its atom's shortest bond."], "caution": "Some of these results are doubtful; see the notes after them.", "values": {"magnetic_order": "antiferromagnetic", "kind_of_order_is_decided_in_this_method": true, "net_moment_μB_per_formula_unit": 0.0, "site_moments_μB": {"V": [1.29, -1.29]}, "list_of_orders": [{"order": "the ground state's order (spins opposed in 2/3 of the V–V pairs at 3.31 Å, 1/3 at 5.74 Å and none at 12.77 Å)", "energy_meV_per_magnetic_atom": -100}, {"order": "spins opposed in 2/3 of the V–V pairs at 3.31 Å, 2/3 at 5.74 Å and all at 12.77 Å", "energy_meV_per_magnetic_atom": -78}, {"order": "spins opposed in 2/3 of the V–V pairs at 3.31 Å, 2/3 at 5.74 Å and half at 12.77 Å", "energy_meV_per_magnetic_atom": -78}, {"order": "spins opposed in 2/3 of the V–V pairs at 3.31 Å, 2/3 at 5.74 Å and none at 12.77 Å", "energy_meV_per_magnetic_atom": -78}, {"order": "no moments", "energy_meV_per_magnetic_atom": 0}]}, "structure": {"cell": {"a": 3.344, "c": 12.762}, "sites": [["Li", "2g", 0, 0, 0.2534], ["Nb", "1a", 0, 0, 0], ["V", "1b", 0, 0, 0.5], ["S", "2h", "1/3", "2/3", 0.1238], ["S", "2i", "2/3", "1/3", 0.3854]], "relaxed_in": "r²SCAN", "starting_structure": "a calculated one from the Open Quantum Materials Database"}, "ground_state": {"method": "r²SCAN", "program": "dft", "energy_above_hull_meV_per_atom": 18}, "notes_on_the_results": {"notes": ["By their coarse meshes of k-points, the list's energies can be several meV off.", "Spins are opposed in 2/3 of the V–V pairs at 3.34 Å. The spins form (110) layers 1.7 Å apart, two up and two down.", "This is the lowest state found from eight collinear starts. The list's distances and energies, per V, are from rougher runs with fewer k-points, on the structure relaxed from parallel spins. With the two compared states relaxed and with the full k-points, this state lies 119 meV per V below the state without moments.", "By our own fit to the orders' energies, the couplings compete. So a non-collinear order, which this search leaves out, may be lower.", "In its magnetic order, a distortion shifts atoms by up to 0.01 Å, which is averaged out in the structure that is given.", "Calculated moments can open a gap as narrow as this crystal's in one that is really a metal, as r²SCAN's do in TaSe₂, though a real gap may also be wider."]}}